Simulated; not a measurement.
{"formula": "Mg4IrPtSn2", "space_group": "P-6m2", "property": "electric field gradients and quadrupole couplings", "method": {"name": "r²SCAN", "program": "dft", "known_error": "These runs use's own PAW data, which differ from the ground state's."}, "notes": ["The gradients are for atoms at rest. Vzz is the tensor's principal value of largest size. A coupling is the size of eQVzz/h, for the isotope's tabulated quadrupole moment Q (Stone, IAEA, INDC(NDS)-0833, 2021). A site's number counts its element's sites in the structure's order.", "Spin–orbit coupling is left out, which can move the gradients at and beside Ir, Pt and Sn. In our tests it moved some heavy elements' by next to nothing, and Bi's in Bi₂Se₃ by over half.", "We haven't compared a gradient at Pt with measurement, so the known error doesn't cover it."], "caution": "Some of these results are doubtful; see the notes after them.", "structure": {"cell": {"a": 4.565, "c": 8.573}, "sites": [["Mg", "2g", 0, 0, 0.3217], ["Mg", "2h", "1/3", "2/3", 0.169], ["Ir", "1a", 0, 0, 0], ["Pt", "1d", "1/3", "2/3", 0.5], ["Sn", "1e", "2/3", "1/3", 0], ["Sn", "1f", "2/3", "1/3", 0.5]], "relaxed_in": "r²SCAN", "starting_structure": "a calculated one from the Open Quantum Materials Database"}, "values": {"sites": {"Mg1": {"Vzz_1e21_V_per_m2": -1.31, "asymmetry": 0.0, "isotope": "25Mg", "quadrupole_coupling_size_MHz": 6.31, "highest_NQR_line_MHz": 1.89}, "Mg2": {"Vzz_1e21_V_per_m2": -0.27, "asymmetry": 0.0, "isotope": "25Mg", "quadrupole_coupling_size_MHz": 1.31, "highest_NQR_line_MHz": 0.394}, "Ir": {"Vzz_1e21_V_per_m2": -3.07, "asymmetry": 0.0, "Vzz_axis": "along c (towards a neighbouring Mg)", "isotope": "191Ir", "quadrupole_coupling_size_MHz": 60.5, "highest_NQR_line_MHz": 30.3}, "Pt": {"Vzz_1e21_V_per_m2": 2.77, "asymmetry": 0.0}, "Sn1": {"Vzz_1e21_V_per_m2": 32.2, "asymmetry": 0.0}, "Sn2": {"Vzz_1e21_V_per_m2": 25.5, "asymmetry": 0.0}}}, "ground_state": {"method": "r²SCAN", "program": "dft", "energy_above_hull_meV_per_atom": 0, "magnetic_order": "none"}, "notes_on_the_results": {"notes": ["At Ir, a coarser mesh of k-points changes the gradient by 9%.", "By Löwdin's projections in the DFT code, Ir's d orbitals hold 8.53 electrons, and dxy + dx²−y² − (dxz + dyz)/2 − dz² is −0.08, with z along the axis of Vzz. These counts move charge from anions to cations, so they compare only between sites with like neighbours, and to about 0.03 electron. A positive imbalance makes Vzz more positive, but uneven p orbitals, which aren't counted, often outweigh it.", "The gradient at Pt is what is left of large parts that cancel.", "The gradient at Ir is less sure than the known error says.", "At Mg1, Mg2, Pt, Sn1 and Sn2, a coarser mesh of k-points may change the gradient by up to a quarter, or by 0.04 × 10²¹ V/m² where it is small."]}, "run_times": {"this_property": ["r²SCAN single point with electric field gradients (8 atoms, 3,240 k-points): 61 s on 4 vCPUs (Intel Xeon).", "r²SCAN single point with electric field gradients on a coarser k-mesh as a check (8 atoms, 1,568 k-points): 34 s on 4 vCPUs (Intel Xeon).", "r²SCAN single point (8 atoms, 726 k-points): 27 s on 4 vCPUs (AMD EPYC).", "Together these used 8.1 vCPU-minutes."]}}